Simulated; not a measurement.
{"property": "hyperfine couplings of a paramagnetic defect, as ESR and ENDOR would see them", "host": "β-Ga₂O₃", "formula": "Ga2O3", "defect": "Fe on a site of Ga next to an interstitial H", "symbol": "Fe_Ga–H_i", "charge": 0, "spin_S": "2", "lies_on": "site 2 of Ga's 2 kinds (6 O at a mean 2.00 Å in the crystal)", "method": "Every coupling is calculated by DFT, and not measured, in the plane-wave PAW program VASP 6.6.1 (a patched build), with the tensors as in Szász, Hornos, Marsman and Gali (Phys. Rev. B 88, 075202). Each is under its method's name: the screened hybrid HSE06; DD-PBE0, an unscreened hybrid with a share of 1/ε∞ = 0.265 of exact exchange (with ε∞ from r²SCAN in our DFT code); the meta-GGA r²SCAN; or the GGA PBEsol. With less exact exchange a trapped carrier tends to spread further. The cell has 170 sites, on r²SCAN's lattice from our DFT code, with one mean-value k-point, a cutoff of 405 eV and the PAW files Fe_pv, Ga_d_GW, H and O. The starting structure and the spin came from an earlier search over sites, shapes and spins, in r²SCAN and HSE06 in our DFT code. HSE06 relaxed it at that spin, aiming at forces under 0.05 eV/Å. Each method was then made self-consistent at that one structure and spin, from HSE06's orbitals. To show the one k-point's error, which is probably smaller in the hybrids, PBEsol was also run on a 2×2×2 Monkhorst–Pack mesh. The contact term includes VASP's perturbative term for the core's polarisation at Fe and O, which VASP finds with a GGA's potential in every method. It leaves out the frozen core's polarisation at Ga. No zero-field splitting is given, since this method can't give one for spins on heavier atoms or on separate anions. The calculation is scalar-relativistic, with no spin–orbit coupling, and so has no g shift and no orbital term. It has no vibrations either. Nuclear spins, moments and abundances are from EasySpin's table, after Stone (IAEA INDC(NDS)-0658 and 0650).", "lab_check": "For transition-metal guests' own nuclei, the method missed its check against 28 measured couplings: HSE06's median error in a coupling's size was 39%, with 8 within 30%. DD-PBE0's was 39%, r²SCAN's 51% and PBEsol's 48%. Even the 16 d³ and d⁵ ions of V to Fe, which have little orbital moment, were all too small in size in HSE06, by 30 to 57%. The 5 d⁷ and d⁸ ions of Co, Ni and Cu, whose orbital term is left out, were all too large, by 15 to 216%. For nuclei other than transition-metal guests' own, the method passed its check against 73 measured couplings of 45 centres: HSE06's median error in a coupling's size was 7%, with 65 within 30%. DD-PBE0's was 7%, r²SCAN's 10% and PBEsol's 19%. HSE06's median error in 16 measured quadrupole couplings' sizes was 8%, and 58 of 71 centres had the point group of their source's model. Signs weren't checked, and many of the measured values were read from abstracts or from others' tables. Another 8 measured centres have no finished calculation.", "known_error": "In tests in HSE06 on a few centres, the largest coupling of the atom with the most spin changed by up to 7% in a cell twice as large (5 centres, in SiC, AlN, Si₃N₄ and HfO₂), by up to 3% with a higher cutoff and finer grids (9 centres), and by under 1% when relaxed further (10). In the first two of those tests, weaker couplings changed by up to 11% and 6%. All of those were at the Γ point. For five more centres in smaller cells of InGaZnO₄, In₂O₃ and ZnO, three of them at a mean-value point, the higher cutoff and finer grids changed none by over 4%. In narrower gaps the spin reaches further, and the errors are larger: for Se⁺ in Si, in PBEsol, 512 sites on a mesh changed the nearest Si's coupling by about 20%, and a weaker one by over a factor of two. Each PAW file was tested on a few small radicals or free ions, against all-electron X2C in PySCF in the same functional, with the coupling's operator by our own code. Each isotope below has VASP's error in a for the worst test with s-like spin, and for the worst with pure p or d spin, whose a comes from polarisation alone, where there was such a test. Those errors are percentages of the all-electron HSE06 value, and a positive one lies on the side away from zero. With p or d spin, much of r²SCAN's and PBEsol's difference from HSE06 in a is this error in the core's treatment, so b and the atoms' spins compare the functionals more fairly. The field gradients weren't tested in that way. Quadrupole couplings of B, Zn, Ga, Ge and In may be somewhat off. Searching 61 defects again, with three times the random moves, found a lower state at 7 of their 183 stable charges (4%).", "definitions": "Couplings are for H = S·A·I, with the state's whole spin S, and include the sign of the isotope's magnetic moment. The isotropic part a is the contact term. The axial part b is half of the dipolar principal value of largest size, so an axial tensor has a + 2b along its axis and a − b across it. At g = 2, 28.0 MHz splits a line by 1 mT. Vzz is the electric field gradient's principal value of largest size, and η is |Vxx − Vyy|/|Vzz|. In the methods other than HSE06, b and Vzz are from the principal values whose axes lie nearest to HSE06's. An atom's spin is the net spin, in electrons, of all the space that is nearer to it than to any other atom, so a vacancy's is shared among its neighbours. The parts by angular momentum are those within its PAW sphere, which misses much of a diffuse orbital and can take in some of a neighbour's. Places are in Å from the defect's middle. They and the axes are in the Cartesian frame of the primitive cell below. A small v is a vacancy.", "notes": ["In PBEsol on the mesh a level is partly filled, or a filled one lies above an empty one, so there the state isn't a gapped ground state at this spin.", "Spin lies in the d shell of Fe. Except in high-spin d⁵ and octahedral d³, the missing orbital term can change its couplings by up to a factor of three, or even their sign."], "structure_in_HSE06": {"in_words": "One Fe lies on a 6-fold site of Ga, with 6 O at 1.99 to 2.30 Å. One H lies between the sites, with 1 O at 0.99 Å. Those two atoms are 3.01 Å apart.", "atoms_as_element_x_y_z_spin": ["Fe -0.69 1.07 0.81 3.70", "H 0.69 -1.07 -0.81 0.00", "O -0.20 -0.72 -0.56 0.02", "O 2.05 -1.95 -1.52 0.00", "O -2.63 1.01 0.41 0.06", "O -0.27 2.67 -0.40 0.05", "O 1.26 1.01 1.52 0.05", "O -0.83 2.68 2.25 0.04", "O -0.83 -0.62 2.21 0.03", "Ga -0.90 -0.49 -2.30 0.00", "Ga 2.63 -2.02 0.25 0.00", "Ga -0.72 -2.09 0.90 0.00", "O 1.23 -2.03 1.48 0.00", "O 2.09 1.03 -1.57 0.00", "Ga 2.46 -0.47 -2.76 0.00", "O 0.54 -0.48 -3.45 0.00"]}, "spin_on_all_atoms_by_element": {"HSE06": {"Fe": 3.71, "Ga": 0.02, "H": 0.0, "O": 0.27}, "DD-PBE0": {"Fe": 3.71, "Ga": 0.02, "H": 0.0, "O": 0.27}, "r²SCAN": {"Fe": 3.66, "Ga": 0.02, "H": 0.0, "O": 0.32}, "PBEsol": {"Fe": 3.64, "Ga": -0.01, "H": 0.01, "O": 0.37}, "PBEsol on the mesh": {"Fe": 3.67, "Ga": -0.03, "H": 0.0, "O": 0.35}}, "isotopes": {"⁵⁷Fe": {"I": "1/2", "γ/2π_MHz/T": 1.379, "natural_abundance_percent": 2.119, "tests_on_radicals": {"with pure d spin": {"all_electron_a_in_HSE06_MHz": -40.0, "VASP's_error_percent": {"HSE06": -3, "r²SCAN": 23, "PBEsol": 2}}}}, "¹H": {"I": "1/2", "γ/2π_MHz/T": 42.577, "natural_abundance_percent": 99.9885, "tests_on_radicals": {"with s-like spin": {"all_electron_a_in_HSE06_MHz": 1440, "VASP's_error_percent": {"HSE06": 0, "r²SCAN": 1, "PBEsol": 0}}}}, "¹⁷O": {"I": "5/2", "γ/2π_MHz/T": -5.774, "Q_barn": -0.0256, "natural_abundance_percent": 0.038, "tests_on_radicals": {"with s-like spin": {"all_electron_a_in_HSE06_MHz": -275, "VASP's_error_percent": {"HSE06": 3, "r²SCAN": 15, "PBEsol": 6}}, "with pure p spin": {"all_electron_a_in_HSE06_MHz": -58.8, "VASP's_error_percent": {"HSE06": 5, "r²SCAN": 69, "PBEsol": 19}}, "VASP's_error_in_b_in_HSE06_percent": 2}}, "⁶⁹Ga": {"I": "3/2", "γ/2π_MHz/T": 10.248, "Q_barn": 0.171, "natural_abundance_percent": 60.108, "tests_on_radicals": {"with s-like spin": {"all_electron_a_in_HSE06_MHz": 1783, "VASP's_error_percent": {"HSE06": -1, "r²SCAN": -3, "PBEsol": 0}}, "with pure p spin": {"all_electron_a_in_HSE06_MHz": -310, "VASP's_error_percent": {"HSE06": 22, "r²SCAN": 31, "PBEsol": 5}}, "VASP's_error_in_b_in_HSE06_percent": -2}}}, "about_the_shells": "No symmetry was imposed on the runs. The approximate point group has those of the crystal's operations that keep the nearby atoms within 0.07 Å (0.2 Å in a flexible network, if its bonds match), and the main spins and their couplings within 15%, in HSE06 or on a mesh if one was run. Spins and tensors are averaged over it, since the supercell and its k-point often have less symmetry than the defect. Where they split like nuclei by more than that, the group found is too low. A shell is the nuclei of one element that lie about as far from the defect's middle and whose principal values match within about 5% of the largest, by symmetry or by chance. Its values are their mean, and its place, neighbours and axis are those of one of them. Only the defect's own atoms, those with the most spin and the most strongly coupled are given, and none that lies nearly as close to the defect's image in the next cell. The values are for one frozen structure, whose spin can be gathered on fewer atoms than ESR finds. A real centre that hops or tunnels between like distortions shows their average, and one on another of the host's sites may differ.", "approximate_point_group": "C1", "shells": [{"nucleus": "⁵⁷Fe", "count": 1, "role": "the defect's own and the one with the most spin in HSE06", "place_Å": "-0.69 1.07 0.81", "neighbours": "6 O at 1.99 to 2.30 Å", "spin_on_each_atom": {"HSE06": 3.705, "DD-PBE0": 3.71, "r²SCAN": 3.661, "PBEsol": 3.644, "PBEsol on the mesh": 3.667}, "spin_in_its_sphere_in_HSE06": {"s": 0.018, "p": 0.017, "d": 3.636}, "isotropic_a_MHz": {"HSE06": -19.8, "DD-PBE0": -20.1, "r²SCAN": -16.5, "PBEsol": -16.8, "PBEsol on the mesh": -17.0}, "core's_part_of_a_in_HSE06_MHz": -31.3, "axial_b_MHz": {"HSE06": 5.9, "DD-PBE0": 5.91, "r²SCAN": 5.41, "PBEsol": 4.83, "PBEsol on the mesh": 4.72}, "principal_values_in_HSE06_MHz": [-27.2, -24.2, -8.02], "axis_of_b_in_HSE06": "0.97 -0.07 0.22"}, {"nucleus": "¹H", "count": 1, "role": "the defect's own", "place_Å": "0.69 -1.07 -0.81", "from_the_nearest_atom_with_the_most_spin_Å": 3.01, "neighbours": "1 O at 0.99 Å", "spin_on_each_atom": {"HSE06": 0.004, "DD-PBE0": 0.004, "r²SCAN": 0.004, "PBEsol": 0.005, "PBEsol on the mesh": 0.004}, "spin_in_its_sphere_in_HSE06": {"s": 0.001}, "isotropic_a_MHz": {"HSE06": 1.35, "DD-PBE0": 1.34, "r²SCAN": 1.56, "PBEsol": 1.67, "PBEsol on the mesh": 1.77}, "axial_b_MHz": {"HSE06": 2.87, "DD-PBE0": 2.88, "r²SCAN": 2.87, "PBEsol": 2.91, "PBEsol on the mesh": 2.93}, "principal_values_in_HSE06_MHz": [7.1, -1.79, -1.25], "axis_of_b_in_HSE06": "-0.48 0.70 0.54"}, {"nucleus": "¹⁷O", "count": 1, "place_Å": "-0.27 2.68 -0.40", "from_the_nearest_atom_with_the_most_spin_Å": 2.06, "neighbours": "2 Ga at 1.80 to 1.89 Å and 1 Fe at 2.06 Å", "spin_on_each_atom": {"HSE06": 0.046, "DD-PBE0": 0.046, "r²SCAN": 0.055, "PBEsol": 0.076, "PBEsol on the mesh": 0.079}, "spin_in_its_sphere_in_HSE06": {"s": 0.005, "p": 0.032}, "isotropic_a_MHz": {"HSE06": -11.3, "DD-PBE0": -11.2, "r²SCAN": -12.8, "PBEsol": -12.0, "PBEsol on the mesh": -11.6}, "core's_part_of_a_in_HSE06_MHz": 1.28, "axial_b_MHz": {"HSE06": -1.75, "DD-PBE0": -1.75, "r²SCAN": -1.85, "PBEsol": -2.0, "PBEsol on the mesh": -2.11}, "principal_values_in_HSE06_MHz": [-14.8, -10.6, -8.48], "axis_of_b_in_HSE06": "0.29 0.80 -0.53", "quadrupole_coupling_eQVzz/h_MHz": {"HSE06": -4.44, "DD-PBE0": -4.44, "r²SCAN": -4.23, "PBEsol": -4.06, "PBEsol on the mesh": -4.07}, "η_in_HSE06": 0.81}, {"nucleus": "¹⁷O", "count": 1, "place_Å": "-0.83 2.68 2.25", "from_the_nearest_atom_with_the_most_spin_Å": 2.17, "neighbours": "3 Ga at 1.84 to 2.03 Å and 1 Fe at 2.17 Å", "spin_on_each_atom": {"HSE06": 0.039, "DD-PBE0": 0.038, "r²SCAN": 0.045, "PBEsol": 0.06, "PBEsol on the mesh": 0.061}, "spin_in_its_sphere_in_HSE06": {"s": 0.005, "p": 0.027}, "isotropic_a_MHz": {"HSE06": -10.5, "DD-PBE0": -10.4, "r²SCAN": -11.8, "PBEsol": -11.0, "PBEsol on the mesh": -11.0}, "core's_part_of_a_in_HSE06_MHz": 1.07, "axial_b_MHz": {"HSE06": -2.06, "DD-PBE0": -2.05, "r²SCAN": -2.25, "PBEsol": -2.6, "PBEsol on the mesh": -2.73}, "principal_values_in_HSE06_MHz": [-14.6, -8.7, -8.11], "axis_of_b_in_HSE06": "0.00 0.77 0.64", "quadrupole_coupling_eQVzz/h_MHz": {"HSE06": 3.24, "DD-PBE0": 3.25, "r²SCAN": 3.1, "PBEsol": 2.81, "PBEsol on the mesh": 2.77}, "η_in_HSE06": 0.94}, {"nucleus": "¹⁷O", "count": 1, "place_Å": "-2.63 1.01 0.41", "from_the_nearest_atom_with_the_most_spin_Å": 1.99, "neighbours": "2 Ga at 1.81 to 1.82 Å and 1 Fe at 1.99 Å", "spin_on_each_atom": {"HSE06": 0.061, "DD-PBE0": 0.06, "r²SCAN": 0.073, "PBEsol": 0.093, "PBEsol on the mesh": 0.095}, "spin_in_its_sphere_in_HSE06": {"s": 0.005, "p": 0.032}, "isotropic_a_MHz": {"HSE06": -12.4, "DD-PBE0": -12.3, "r²SCAN": -15.5, "PBEsol": -14.4, "PBEsol on the mesh": -13.9}, "core's_part_of_a_in_HSE06_MHz": 1.28, "axial_b_MHz": {"HSE06": -1.06, "DD-PBE0": -1.06, "r²SCAN": -1.1, "PBEsol": -1.01, "PBEsol on the mesh": -1.1}, "principal_values_in_HSE06_MHz": [-14.5, -12.1, -10.6], "axis_of_b_in_HSE06": "0.97 0.05 0.24", "quadrupole_coupling_eQVzz/h_MHz": {"HSE06": 5.96, "DD-PBE0": 5.95, "r²SCAN": 5.81, "PBEsol": 5.74, "PBEsol on the mesh": 5.8}, "η_in_HSE06": 0.37}, {"nucleus": "¹⁷O", "count": 1, "place_Å": "-0.20 -0.72 -0.56", "from_the_nearest_atom_with_the_most_spin_Å": 2.3, "neighbours": "1 H at 0.99 Å, 2 Ga at 1.90 to 2.07 Å and 1 Fe at 2.30 Å", "spin_on_each_atom": {"HSE06": 0.025, "DD-PBE0": 0.024, "r²SCAN": 0.027, "PBEsol": 0.034, "PBEsol on the mesh": 0.035}, "spin_in_its_sphere_in_HSE06": {"s": 0.004, "p": 0.014}, "isotropic_a_MHz": {"HSE06": -10.3, "DD-PBE0": -10.2, "r²SCAN": -11.9, "PBEsol": -11.7, "PBEsol on the mesh": -11.3}, "core's_part_of_a_in_HSE06_MHz": 0.46, "axial_b_MHz": {"HSE06": -1.44, "DD-PBE0": -1.43, "r²SCAN": -1.52, "PBEsol": -1.67, "PBEsol on the mesh": -1.7}, "principal_values_in_HSE06_MHz": [-13.2, -8.95, -8.74], "axis_of_b_in_HSE06": "-0.11 0.82 0.57", "quadrupole_coupling_eQVzz/h_MHz": {"HSE06": 5.49, "DD-PBE0": 5.5, "r²SCAN": 5.4, "PBEsol": 5.03, "PBEsol on the mesh": 5.03}, "η_in_HSE06": 0.8}, {"nucleus": "¹⁷O", "count": 1, "place_Å": "1.26 1.01 1.52", "from_the_nearest_atom_with_the_most_spin_Å": 2.07, "neighbours": "3 Ga at 1.85 to 2.08 Å and 1 Fe at 2.07 Å", "spin_on_each_atom": {"HSE06": 0.052, "DD-PBE0": 0.051, "r²SCAN": 0.061, "PBEsol": 0.073, "PBEsol on the mesh": 0.074}, "spin_in_its_sphere_in_HSE06": {"s": 0.004, "p": 0.029}, "isotropic_a_MHz": {"HSE06": -9.43, "DD-PBE0": -9.39, "r²SCAN": -11.3, "PBEsol": -9.45, "PBEsol on the mesh": -9.64}, "core's_part_of_a_in_HSE06_MHz": 1.23, "axial_b_MHz": {"HSE06": -1.76, "DD-PBE0": -1.75, "r²SCAN": -2.02, "PBEsol": -2.2, "PBEsol on the mesh": -2.31}, "principal_values_in_HSE06_MHz": [-12.9, -7.8, -7.53], "axis_of_b_in_HSE06": "0.92 -0.03 0.39", "quadrupole_coupling_eQVzz/h_MHz": {"HSE06": -3.18, "DD-PBE0": -3.17, "r²SCAN": -3.03, "PBEsol": -2.94, "PBEsol on the mesh": -2.93}, "η_in_HSE06": 0.84}, {"nucleus": "⁶⁹Ga", "count": 1, "place_Å": "-3.62 -0.49 0.17", "from_the_nearest_atom_with_the_most_spin_Å": 3.38, "neighbours": "4 O at 1.81 to 1.86 Å", "spin_on_each_atom": {"HSE06": 0.005, "DD-PBE0": 0.005, "r²SCAN": 0.006, "PBEsol": 0.007, "PBEsol on the mesh": 0.007}, "spin_in_its_sphere_in_HSE06": {"s": 0.002, "p": 0.003, "d": 0.001}, "isotropic_a_MHz": {"HSE06": 9.51, "DD-PBE0": 9.28, "r²SCAN": 12.4, "PBEsol": 11.3, "PBEsol on the mesh": 10.5}, "axial_b_MHz": {"HSE06": 0.68, "DD-PBE0": 0.67, "r²SCAN": 0.72, "PBEsol": 0.82, "PBEsol on the mesh": 0.81}, "principal_values_in_HSE06_MHz": [10.9, 9.1, 8.57], "axis_of_b_in_HSE06": "0.59 0.79 0.15", "quadrupole_coupling_eQVzz/h_MHz": {"HSE06": 17.0, "DD-PBE0": 17.0, "r²SCAN": 16.5, "PBEsol": 16.3, "PBEsol on the mesh": 16.3}, "η_in_HSE06": 0.49}], "agreement_between_methods": {"about": "Each is against HSE06. The overlap is 1 − Σ|s − s′|/Σ(|s| + |s′|) over all atoms, and is 1 where their spins are the same. The counts and the mean are over the shells above that have a principal value of 5 MHz or more in HSE06, and the mean is of the changes' sizes, in the principal value whose axis lies nearest to that of HSE06's largest. DD-PBE0 has nearly HSE06's share of exact exchange in this host, so their agreement is little test.", "DD-PBE0": {"overlap_of_the_atoms'_spins": 1.0, "shells_with_the_same_sign_of_a": "8 of 8", "same_strongest_shell": true, "mean_change_in_the_largest_principal_value_percent": 1}, "r²SCAN": {"overlap_of_the_atoms'_spins": 0.99, "shells_with_the_same_sign_of_a": "8 of 8", "same_strongest_shell": true, "mean_change_in_the_largest_principal_value_percent": 15}, "PBEsol": {"overlap_of_the_atoms'_spins": 0.96, "shells_with_the_same_sign_of_a": "8 of 8", "same_strongest_shell": true, "mean_change_in_the_largest_principal_value_percent": 12}}, "host_crystal": {"space_group": "C2/m", "primitive_cell_Å": ["0.0000 3.0398 0.0000", "-1.3888 0.0000 5.6410", "6.1283 -1.5199 0.0022"], "supercell_matrix": [[-2, -2, -1], [-4, 1, 0], [1, -1, -2]], "nearest_image_Å": 12.6}, "run_times": ["a rough start in PBEsol or PBEsol+U, an HSE06 relaxation, and the couplings in HSE06 and then in the three other methods, and in PBEsol on a mesh, in VASP (171 atoms): 33,700 s on 32 vCPUs (Intel Xeon)."]}